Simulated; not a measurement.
{"formula": "Ba3Bi2TeO9", "space_group": "P-3c1", "property": "the band gap in LAK, TASK, mTASK or HLE17, semilocal stand-ins for a hybrid", "method": {"name": "a meta-GGA made for gaps, starting from the crystal as relaxed in r²SCAN", "program": "VASP 6.6.1", "settings": {"functional": "mTASK"}, "run_in": "mTASK", "in_general": "Each meta-GGA is self-consistent on the ground state's structure and magnetic order, without spin–orbit coupling. Against measured gaps, our mean signed errors for s–p semiconductors and for insulators over 4.5 eV were: TASK +0.1 and −0.5 eV, mTASK +0.4 and +0.5, LAK −0.2 and −2.4, HLE17 −0.3 and −1.7, and r²SCAN −0.6 and −2.5. All were low for oxides with empty d shells, and TASK averaged −0.7 in oxides and fluorides. VASP gives the levels, and our own scripts find the band edges. Any check in GPAW calls Libxc through a wrapper of our own for LAK and HLE17, and makes some of its PAW files afresh.", "caveats": ["With Tl, Pb or Bi, mTASK's gaps lay 1.0 eV over the measured ones on average in our six tests, partly for want of spin–orbit coupling."]}, "notes": ["With Tl, Pb or Bi, mTASK's gaps lay 1.0 eV over the measured ones on average in our six tests, partly for want of spin–orbit coupling."], "structure": {"cell": {"a": 6.212, "c": 14.819}, "sites": [["Ba", "2a", 0, 0, 0.25], ["Ba", "4d", "1/3", "2/3", 0.081], ["Bi", "4d", "1/3", "2/3", 0.3324], ["Te", "2b", 0, 0, 0], ["O", "6f", 0.4459, 0, 0.25], ["O", "12g", 0.0759, 0.2857, 0.9248]], "relaxed_in": "r²SCAN", "starting_structure": "a measured one from the Crystallography Open Database"}, "values": {"band_gap_in_mTASK_in_eV": 3.32, "excess_of_the_least_direct_gap_over_the_band_gap_in_mTASK_in_eV": 0.04}, "notes_on_the_results": {"notes": ["Band gap in mTASK, by VASP, on the structure that r²SCAN gave: 3.32 eV, indirect, from a point near k = (0.01, 0.24, 0.1) to a point near k = (0, 0.35, 0.28). At their nearest, the two edges' k-points lie 0.15 Å⁻¹ apart. The least direct gap is 3.35 eV, at a point near k = (0, 0.3, 0.26). Here k is in the reciprocal axes of the conventional cell.", "Band gap in r²SCAN itself, by our DFT code in the ground state: 2.61 eV, indirect, from a point near k = (0.01, 0.25, 0.11) to Γ."]}, "run_times": {"this_calculation": ["VASP, mTASK ground state and band-edge search (30 atoms, 36 k-points): 37 min on 16 vCPUs (AMD EPYC)."]}}